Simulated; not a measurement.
{"formula": "C28H18N6O10Zn2", "space_group": "P-1", "property": "spin–orbit splittings at the band edges", "method": {"name": "r²SCAN with spin–orbit coupling", "program": "dft", "known_error": "In our tests on 11 semiconductors with no atom heavier than tellurium, r²SCAN's split-off energies were typically 5% under the measured ones (in Carrier and Wei, arXiv:cond-mat/0403409), while its gaps are usually too narrow, and its spin splittings have had only one test against measurement (Sakano et al., arXiv:1205.3005)."}, "notes": ["The bands, and so the gap, were made self-consistent with spin–orbit coupling, with no atom moved.", "The crystal has an inversion, which with time reversal keeps every level twofold, so no band's spins are split.", "Coordinates of k are in the reciprocal axes of the conventional cell.", "The remaining notes are on the crystal's structure and ground state.", "The gap in r²SCAN+rVV10 is typically 20 to 30% too narrow, by our tests."], "structure": {"cell": {"a": 7.357, "b": 9.666, "c": 10.228, "alpha": 93.74, "beta": 110.16, "gamma": 109.75}, "sites": [["Zn", "2i", 0.2459, 0.0434, 0.4441], ["C", "2i", 0.0186, 0.3659, 0.4578], ["C", "2i", 0.021, 0.2312, 0.7841], ["C", "2i", 0.041, 0.8412, 0.0344], ["C", "2i", 0.058, 0.2297, 0.4172], ["C", "2i", 0.162, 0.6397, 0.5213], ["C", "2i", 0.1766, 0.5051, 0.4784], ["C", "2i", 0.2172, 0.4205, 0.0108], ["C", "2i", 0.2394, 0.5446, 0.9484], ["C", "2i", 0.3269, 0.4314, 0.1549], ["C", "2i", 0.338, 0.7867, 0.5428], ["C", "2i", 0.3787, 0.6856, 0.0327], ["C", "2i", 0.4602, 0.5733, 0.2367], ["C", "2i", 0.4726, 0.0524, 0.9526], ["C", "2i", 0.4885, 0.7008, 0.1779], ["O", "2i", 0.046, 0.1952, 0.2955], ["O", "2i", 0.1236, 0.1648, 0.5196], ["O", "2i", 0.3173, 0.9077, 0.5745], ["O", "2i", 0.3937, 0.8008, 0.9642], ["O", "2i", 0.5021, 0.2202, 0.4723], ["N", "2i", 0.0747, 0.2775, 0.9245], ["N", "2i", 0.1197, 0.9068, 0.2571], ["N", "2i", 0.16, 0.9538, 0.1426], ["H", "2i", 0.0328, 0.8371, 0.9266], ["H", "2i", 0.0903, 0.2947, 0.7188], ["H", "2i", 0.1492, 0.5364, 0.837], ["H", "2i", 0.3152, 0.5103, 0.4604], ["H", "2i", 0.308, 0.3324, 0.2011], ["H", "2i", 0.3078, 0.037, 0.9224], ["H", "2i", 0.4036, 0.1909, 0.7548], ["H", "2i", 0.4525, 0.4125, 0.6507], ["H", "2i", 0.4991, 0.9677, 0.1435]], "relaxed_in": "r²SCAN+rVV10", "starting_structure": "a measured one from the Crystallography Open Database"}, "values": {"r²SCAN_gap_without_the_coupling_eV": 2.5, "r²SCAN_gap_with_the_coupling_eV": 2.5, "valence_top_at": "zone-boundary point k = (0, 0.5, 0)", "conduction_bottom_at": "zone-boundary point k = (0, 0.5, 0)", "valence_spin_splitting_meV": 0, "valence_spin_splitting_coefficient_α_eV_Å": 0, "conduction_spin_splitting_meV": 0, "conduction_spin_splitting_coefficient_α_eV_Å": 0}, "ground_state": {"method": "r²SCAN+rVV10", "program": "dft", "energy_above_hull_meV_per_atom": 250, "magnetic_order": "none"}, "notes_on_the_results": {"notes": ["Without the coupling, neither edge is a threefold level that lies clear of the other bands, so no split-off energy is given."]}, "run_times": {"this_property": ["r²SCAN single point, 2 runs (64 atoms): 8 s (18 k-points) and 30 s (72 k-points) on 16 vCPUs (AMD EPYC).", "r²SCAN single point with band energies, 2 runs (64 atoms, 18 k-points): 14 s (bands at 16 k-points) and 31 s (bands at 76 k-points) on 16 vCPUs (AMD EPYC).", "r²SCAN+SOC single point with band energies (64 atoms, 18 k-points, with a search for the band edges over many further k-points): 31 s on 16 vCPUs (AMD EPYC).", "Together these used 30 vCPU-minutes."]}}